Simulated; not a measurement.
{"formula": "CaY2Zn9", "space_group": "R-3m", "property": "electric field gradients and quadrupole couplings", "method": {"name": "r²SCAN", "program": "dft", "known_error": "In our tests on 74 crystals, 83 quadrupole couplings of various elements lay typically 10% from the measured ones, and within 25% four times in five, though small ones can be far off."}, "notes": ["The gradients are for atoms at rest. Vzz is the tensor's principal value of largest size. A coupling is the size of eQVzz/h, for the isotope's tabulated quadrupole moment Q (Stone, IAEA, INDC(NDS)-0833, 2021). A site's number counts its element's sites in the structure's order."], "caution": "Some of these results are doubtful; see the notes after them.", "structure": {"cell": {"a": 5.419, "c": 25.479}, "sites": [["Ca", "3a", 0, 0, 0], ["Y", "6c", 0, 0, 0.1421], ["Zn", "3b", 0, 0, 0.5], ["Zn", "6c", 0, 0, 0.335], ["Zn", "18h", 0.1638, 0.8362, 0.2508]], "relaxed_in": "r²SCAN", "starting_structure": "a calculated one from the Alexandria database"}, "values": {"sites": {"Ca": {"Vzz_1e21_V_per_m2": 0.68, "asymmetry": 0.0, "isotope": "43Ca", "quadrupole_coupling_size_MHz": 0.667, "highest_NQR_line_MHz": 0.143}, "Y": {"Vzz_1e21_V_per_m2": 0.79, "asymmetry": 0.0}, "Zn1": {"Vzz_1e21_V_per_m2": 2.67, "asymmetry": 0.0, "Vzz_axis": "along c", "isotope": "67Zn", "quadrupole_coupling_size_MHz": 7.88, "highest_NQR_line_MHz": 2.36}, "Zn2": {"Vzz_1e21_V_per_m2": -2.99, "asymmetry": 0.0, "Vzz_axis": "along c", "isotope": "67Zn", "quadrupole_coupling_size_MHz": 8.83, "highest_NQR_line_MHz": 2.65}, "Zn3": {"Vzz_1e21_V_per_m2": 1.78, "asymmetry": 0.27, "Vzz_axis": "at 64° to its shortest bond (to Zn)", "isotope": "67Zn", "quadrupole_coupling_size_MHz": 5.26, "highest_NQR_line_MHz": 1.56}}}, "ground_state": {"method": "r²SCAN", "program": "dft", "energy_above_hull_meV_per_atom": 38, "magnetic_order": "none"}, "notes_on_the_results": {"notes": ["At Zn3, a coarser mesh of k-points changes the gradient by 8%.", "At Ca and Y, a coarser mesh of k-points may change the gradient by up to a quarter, or by 0.04 × 10²¹ V/m² where it is small."]}, "run_times": {"this_property": ["r²SCAN single point with electric field gradients (12 atoms, 864 k-points): 12 s on 16 vCPUs (AMD EPYC).", "r²SCAN single point with electric field gradients (12 atoms, 500 k-points): 24 s on 4 vCPUs (AMD EPYC).", "Together these used 4.8 vCPU-minutes."]}}